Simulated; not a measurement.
{"formula": "Ag8SF6", "space_group": "R-3", "property": "relaxed structure and formation energy", "method": {"name": "r²SCAN", "program": "dft", "known_error": "On oxides and halides in our tests, it missed measured formation enthalpies by 0.07 eV per atom and volumes by 1% on average. Its competing phases and elements may have used any of our builds. Put on one zero, their energies agreed within 0.13 meV per atom in nine of ten, but about one magnetic run in fifty ended in another state."}, "notes": ["A learned potential took the relaxation's first steps, and DFT finished it. No distortion of lower symmetry was looked for, except any that an order of spins or orbitals brings, so the crystal may be unstable against one.", "The hull is built from a list of measured and predicted phases of these elements, in the same method. Most of those were relaxed by a learned potential and then loosely by DFT, which in a few left the potential's cell as it was.", "In our tests the cohesive energies of 22 transition metals missed by 0.4 eV per atom on average, and a compound carries its elements' errors in proportion.", "A label such as Ag1 counts that element's sites, in the structure's order.", "The formation energy is relative to fcc Ag, orthorhombic S₈ and F₂ molecules.", "Our list of phases has no other structure of this formula, so none was compared.", "r²SCAN puts Cu's and Ag's filled d levels too high, so such a compound's gap is typically 1 to 2 eV too narrow, and can close."], "caution": "Some of these results are doubtful; see the notes after them.", "structure": {"cell": {"a": 9.151, "c": 9.879}, "sites": [["Ag", "6c", 0, 0, 0.3502], ["Ag", "18f", 0.0204, 0.2249, 0.1441], ["S", "3a", 0, 0, 0], ["F", "18f", 0.0227, 0.2583, 0.6162]], "relaxed_in": "r²SCAN", "before_relaxation": {"source": "a calculated one from the Alexandria database", "space_group": "R-3", "cell": {"a": 9.277, "c": 10.154}, "sites": [["Ag", "6c", 0, 0, 0.3483], ["Ag", "18f", 0.0222, 0.2241, 0.1422], ["S", "3a", 0, 0, 0], ["F", "18f", 0.0209, 0.2589, 0.6146]]}}, "values": {"formation_energy_eV_per_atom": -0.972, "energy_above_hull_meV_per_atom": 11, "cohesive_energy_eV_per_atom": 3.05, "band_gap_eV": 0.31, "gap_is_direct": false, "least_direct_gap_eV": 0.51, "density_g_per_cm3": 7.02, "volume_Å3_per_atom": 15.92, "magnetic_order": "none", "dimensions_of_bonding": 3, "is_polar": false, "nearest_neighbours_Å": {"Ag–F": 2.18, "Ag–S": 2.43}, "neighbours": {"Ag1": "3 F at 2.29 Å and 4 Ag (3 at 2.83 and 1 at 2.96 Å)", "Ag2": "3 F (1 at 2.18, 1 at 2.50 and 1 at 2.52 Å), 1 S at 2.43 Å and 2 Ag at 2.83 and 3.07 Å [AgF₃S, with angles of 87 to 171°]", "S": "6 Ag at 2.43 Å", "F": "4 Ag at 2.18 to 2.52 Å"}, "lowest_mixture_of_other_formulas": [{"formula": "Ag2F", "space_group": "P-3m1", "share_of_atoms": 0.582, "formation_energy_eV_per_atom": -0.847, "structure_is_from": "the Materials Project"}, {"formula": "Ag3SF2", "space_group": "Immm", "share_of_atoms": 0.291, "formation_energy_eV_per_atom": -0.845, "structure_is_from": "Alexandria"}, {"formula": "SF6", "space_group": "P-3m1", "share_of_atoms": 0.127, "formation_energy_eV_per_atom": -1.915, "structure_is_from": "the Materials Project"}], "energy_above_that_mixture_meV_per_atom": 11}, "notes_on_the_results": {"notes": ["With a gap as narrow as this crystal's, r²SCAN can put the wrong valley lowest, as it does in Ge.", "Through its 3 F, Ag1 shares corners with 9 Ag (Ag–F–Ag 105 to 126°). Through its 1 S and 3 F, Ag2 shares edges with 2 Ag, and corners with 10 Ag (Ag–S/F–Ag 89 to 180°).", "The relaxed crystal is itself among the listed phases, one from Alexandria.", "No lower state came from starting with parallel or opposed spins.", "The band gap is indirect, from the zone-boundary point k = (0.5, 0, 0.5) to Γ. The least direct gap lies at Γ. Here k is in the reciprocal axes of the conventional cell."]}, "run_times": {"relaxation_and_ground_state": ["The learned potential PET-MAD, first guess at the structure, which DFT may not use (15 atoms): 10 s on 4 vCPUs (AMD EPYC).", "r²SCAN single point, 5 runs (15 atoms): from 5 s (54 k-points, light settings) to 20 s (54 k-points, spin-polarised, light settings) on 4 vCPUs, summing to 68 s.", "r²SCAN relaxation (15 atoms, 81 k-points, 6 steps): 15 s on 16 vCPUs (Intel Xeon).", "r²SCAN single point with band energies (15 atoms, 5×5×5 k-mesh, bands at 108 k-points): 7 s on 16 vCPUs (AMD EPYC).", "r²SCAN single point with band energies (15 atoms, 5×5×5 k-mesh, bands at 25 k-points): 22 s on 4 vCPUs (Intel Xeon Platinum 8488C).", "Together these used 13 vCPU-minutes."]}}